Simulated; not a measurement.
{"material": "Pm-3m HfIr₃(110) on Pm-3n V₃Sb(110)", "family": "joints between two conductors", "design": {"substrate": "V3Sb", "film": "HfIr3", "fit": 1}, "method": "One abrupt interface between two stoichiometric slabs in vacuum, at 0 K, with the film strained to the substrate. Indices are on the axes of each space group's standard setting. Each crystal was relaxed beforehand in r²SCAN+rVV10 in VASP. The learned potential PET-MAD ranked its faces and endings, and with D3 chose the arrangement, and but for magnetic metals and some other magnets set the film's thinning and inner displacements and each slab's far face, which DFT holds as they are. r²SCAN+rVV10 in our DFT code (PAW, 480 eV, dipole correction) relaxed up to 6 Å on each side of the interface, and the same atoms of each slab alone, for up to three pairs of endings. The values are those of the pair with the highest work of separation less the cost of its two cuts, which is the potential's less what the bare slabs gain in DFT.", "check_against_measurements": {"summary": "The works were compared with published values for 30 pairs. The 6 pairs of solid elements, whose values rest on estimated surface energies, were 0.27 J/m² off (root mean square), but the 24 of a metal on a carbide, nitride or boride, mostly measured as liquid drops and then raised by 28% (the median by which the solid metals' calculated surface energies exceed their liquids' measured surface tensions), were 1.3 J/m² too high on average, and their differences hardly beat predicting none (1.15 against 1.26 J/m²). The work functions of 41 faces, nearly all of elements, were 0.31 eV off, and 0.11 eV too low on average. Works between other compounds, and the distance, are unchecked. About a fifth of the library was added after this comparison: most of its magnets, ordered alloys and semimetals, every crystal of over 24 atoms, and those with Pr, Nd or a noble gas.", "properties": {"work of separation": {"bar": "missed, with an error in a change of 1.18 J/m², against a bar of 0.45 and 1.44 for predicting no change", "least_change_taken_as_resolved": "1.45 J/m²"}, "contact potential": {"bar": "missed, with an error in a change of 0.41 eV, against a bar of 0.30 and 0.82 for predicting no change", "least_change_taken_as_resolved": "0.45 eV"}}}, "warnings": ["Nothing tests how far the two crystals would react in time, or whether this interface could be grown. Other faces, endings or oxygen contents can give very different values."], "substrate": {"formula": "V3Sb", "space_group": "Pm-3n", "lattice_lengths_A": [4.899, 4.899, 4.899], "face": "(110)", "cells_in_the_ending": 1, "outer_planes_before_relaxing": "V₂, V₂ at 0.9 Å, V₂ at 1.7 Å, Sb₂ at 2.6 Å", "on_the_relaxed_bare_face": "each element's outermost atom lies at a depth of 0.0 Å for V and 2.5 Å for Sb", "bare_work_function_eV": 3.87}, "film": {"formula": "HfIr3", "space_group": "Pm-3m", "lattice_lengths_A": [3.926, 3.926, 3.926], "face": "(110)", "cells_in_the_ending": 1, "outer_planes_before_relaxing": "Ir₂, HfIr at 1.4 Å, Ir₂ at 2.8 Å", "on_the_relaxed_bare_face": "each element's outermost atom lies at a depth of 0.0 Å for Ir and 1.3 Å for Hf", "note": "The lattice lengths are the unstrained crystal's, and the bare levels the strained film's.", "bare_work_function_eV": 4.74}, "fit": "3 cells of HfIr₃(110) on 2 of V₃Sb(110), with [1-11] along [1-10], in 67.9 Å² and 124 atoms; the film is strained by +1.9% and +1.9% in the plane and −0.7% along its normal", "values": {"work_of_separation_J_per_m2": 7.15, "shortest_distance_across_A": 2.3, "contact_potential_eV": 0.87}, "standard_errors": {}, "definitions": {"work_of_separation_J_per_m2": "The energy to part the interface into two relaxed slabs, with the film still strained.", "shortest_distance_across_A": "The shortest distance between an atom of the substrate and one of the film.", "contact_potential_eV": "The film's work function less the substrate's, on the bare faces that join."}, "search": ["the learned potential PET-MAD, with D3's dispersion, relaxed 48 placings of 6 pairs of endings, and has a work of separation of 7.56 J/m² for this one", "V₃Sb ends, before relaxing and in one cell of its face, in V₂, V₂ at 0.9 Å, V₂ at 1.7 Å, Sb₂ at 2.6 Å", "HfIr₃ ends, before relaxing and in one cell of its face, in Ir₂, HfIr at 1.4 Å, Ir₂ at 2.8 Å"], "other_endings": ["in the same DFT with HfIr₃ ending in HfIr, Ir₂ at 1.4 Å, HfIr at 2.8 Å, which ranks 1.63 J/m² behind: contact potential +0.27 eV and work of separation 5.53 J/m², with a bare work function of 4.14 eV for HfIr₃ and Ir–V nearest across (its joined cell's furthest atom, of V, moved 0.54 Å)"], "bonding": "shortest distance across 2.30 Å (Ir–V, the film's atom first); contacts within 1.17 times their covalent radii and 0.7 Å of both atoms' shortest: Ir–V 45.7 per nm² at 2.30–3.14 Å, Hf–V 4.4 per nm² at 2.76–3.27 Å", "structure": {"cell_A": [[0.0, 6.928, 0.0], [-9.797, 0.0, 0.0], [0.0, 0.0, 40.32]], "symbols": "Sb Sb V V V V V V Sb Sb V V V V V V Sb Sb V V V V V V Sb Sb V V V V V V Sb Sb V V V V V V Sb Sb V V V V V V Sb Sb V V V V V V Sb Sb V V V V V V Hf Ir Ir Ir Hf Ir Ir Ir Hf Ir Ir Ir Hf Ir Ir Ir Hf Ir Ir Ir Hf Ir Ir Ir Hf Ir Ir Ir Hf Ir Ir Ir Hf Ir Ir Ir Hf Ir Ir Ir Hf Ir Ir Ir Hf Ir Ir Ir Hf Ir Ir Ir Hf Ir Ir Ir Hf Ir Ir Ir", "substrate_atoms": 64, "positions_from_the_learned_potential_A": [[-4.9, 0.01, 6.99], [-2.45, 3.45, 6.99], [-2.45, 6.1, 7.9], [-4.9, 4.29, 7.9], [-3.68, 1.73, 8.79], [-1.22, 1.73, 8.79], [-2.45, 4.38, 9.57], [-4.9, 6.01, 9.56], [-4.9, 3.47, 10.48], [-2.45, 6.93, 10.48], [-2.45, 2.59, 11.32], [-4.9, 0.88, 11.32], [-3.67, 5.2, 12.19], [-1.22, 5.2, 12.19], [-2.45, 0.87, 13.05], [-4.9, 2.6, 13.05], [-4.9, 0.0, 13.92], [-2.45, 3.46, 13.92], [-2.45, 6.06, 14.76], [-4.9, 4.34, 14.76], [-3.67, 1.72, 15.62], [-1.22, 1.73, 15.64], [-2.44, 4.32, 16.51], [-4.91, 6.07, 16.51], [-4.85, 3.45, 17.31], [-2.47, 0.01, 17.33], [-2.43, 2.56, 18.3], [-4.91, 0.92, 18.27], [-3.78, 5.34, 19.18], [-1.38, 5.04, 18.92], [-1.95, 0.6, 19.95], [-5.02, 2.91, 19.97], [-9.8, 0.01, 6.99], [-7.35, 3.45, 6.99], [-7.35, 6.1, 7.9], [-0.0, 4.29, 7.9], [-8.57, 1.73, 8.79], [-6.12, 1.73, 8.79], [-7.35, 4.38, 9.57], [-0.0, 6.01, 9.56], [-0.0, 3.47, 10.48], [-7.35, 6.93, 10.48], [-7.35, 2.59, 11.32], [-9.8, 0.88, 11.32], [-8.57, 5.2, 12.19], [-6.12, 5.2, 12.19], [-7.35, 0.87, 13.05], [0.0, 2.6, 13.05], [0.0, 0.0, 13.92], [-7.35, 3.46, 13.92], [-7.35, 6.06, 14.75], [-0.0, 4.34, 14.75], [-8.57, 1.73, 15.62], [-6.12, 1.73, 15.63], [-7.32, 4.31, 16.5], [-0.03, 6.07, 16.5], [-9.75, 3.48, 17.29], [-7.39, 0.0, 17.31], [-7.32, 2.57, 18.3], [-0.01, 0.94, 18.24], [-8.61, 5.29, 19.41], [-6.23, 5.1, 18.87], [-6.84, 0.64, 19.83], [-0.07, 2.78, 19.85], [-3.34, 5.45, 33.33], [-4.97, 3.14, 33.31], [-4.15, 0.83, 32.14], [-5.79, 5.45, 32.14], [-4.97, 3.14, 30.67], [-3.34, 5.45, 30.72], [-5.78, 5.46, 29.33], [-4.16, 0.83, 29.33], [-3.34, 5.45, 27.94], [-4.97, 3.14, 27.94], [-4.15, 0.83, 26.56], [-5.79, 5.45, 26.56], [-4.97, 3.14, 25.22], [-3.33, 5.45, 25.16], [-5.77, 5.43, 23.83], [-4.14, 0.82, 23.79], [-3.31, 5.43, 22.42], [-4.95, 3.13, 22.42], [-4.21, 0.82, 20.94], [-5.75, 5.43, 21.09], [-6.6, 0.83, 33.33], [-8.24, 5.45, 33.31], [-7.42, 3.14, 32.14], [-9.05, 0.83, 32.14], [-8.24, 5.45, 30.67], [-6.6, 0.83, 30.72], [-9.05, 0.84, 29.33], [-7.42, 3.14, 29.33], [-6.6, 0.83, 27.94], [-8.24, 5.45, 27.94], [-7.42, 3.14, 26.56], [-9.05, 0.83, 26.56], [-8.24, 5.46, 25.16], [-6.61, 0.83, 25.2], [-9.08, 0.83, 23.78], [-7.4, 3.16, 23.78], [-6.61, 0.86, 22.58], [-8.19, 5.44, 22.31], [-7.41, 3.25, 20.83], [-9.11, 0.77, 20.93], [-0.07, 3.14, 33.33], [-1.7, 0.83, 33.31], [-0.88, 5.45, 32.14], [-2.52, 3.14, 32.14], [-1.71, 0.83, 30.67], [-0.07, 3.14, 30.72], [-2.52, 3.15, 29.33], [-0.89, 5.44, 29.33], [-0.07, 3.14, 27.94], [-1.71, 0.83, 27.94], [-0.89, 5.45, 26.56], [-2.52, 3.14, 26.56], [-1.71, 0.84, 25.22], [-0.07, 3.14, 25.19], [-2.54, 3.14, 23.78], [-0.9, 5.46, 23.83], [-0.06, 3.18, 22.57], [-1.73, 0.86, 22.41], [-0.8, 5.51, 21.11], [-2.51, 3.1, 20.84]], "relaxed_positions_A": [[-4.9, 0.01, 6.99], [-2.45, 3.45, 6.99], [-2.45, 6.1, 7.9], [-4.9, 4.29, 7.9], [-3.68, 1.73, 8.79], [-1.22, 1.73, 8.79], [-2.45, 4.38, 9.57], [-4.9, 6.01, 9.56], [-4.9, 3.47, 10.48], [-2.45, 6.93, 10.48], [-2.45, 2.59, 11.32], [-4.9, 0.88, 11.32], [-3.67, 5.2, 12.19], [-1.22, 5.2, 12.19], [-2.45, 0.87, 13.05], [-4.9, 2.6, 13.05], [-4.9, 0.0, 13.92], [-2.45, 3.46, 13.92], [-2.44, 6.06, 14.81], [-4.91, 4.34, 14.8], [-3.66, 1.73, 15.63], [-1.2, 1.74, 15.67], [-2.39, 4.35, 16.51], [-4.89, 6.08, 16.51], [-4.79, 3.45, 17.37], [-2.46, 0.05, 17.38], [-2.34, 2.6, 18.39], [-4.92, 0.91, 18.35], [-3.77, 5.36, 19.23], [-1.38, 5.06, 18.95], [-1.98, 0.55, 20.03], [-5.05, 2.98, 20.03], [-9.8, 0.01, 6.99], [-7.35, 3.45, 6.99], [-7.35, 6.1, 7.9], [-0.0, 4.29, 7.9], [-8.57, 1.73, 8.79], [-6.12, 1.73, 8.79], [-7.35, 4.38, 9.57], [-0.0, 6.01, 9.56], [-0.0, 3.47, 10.48], [-7.35, 6.93, 10.48], [-7.35, 2.59, 11.32], [-9.8, 0.88, 11.32], [-8.57, 5.2, 12.19], [-6.12, 5.2, 12.19], [-7.35, 0.87, 13.05], [0.0, 2.6, 13.05], [0.0, 0.0, 13.92], [-7.35, 3.46, 13.92], [-7.34, 6.06, 14.79], [0.0, 4.35, 14.79], [-8.56, 1.73, 15.63], [-6.09, 1.76, 15.65], [-7.26, 4.32, 16.48], [-0.04, 6.08, 16.5], [-9.69, 3.49, 17.34], [-7.39, 0.03, 17.33], [-7.25, 2.6, 18.33], [-0.0, 0.92, 18.32], [-8.51, 5.28, 19.69], [-6.11, 5.22, 18.87], [-6.97, 0.72, 19.89], [0.0, 2.79, 19.91], [-3.43, 5.36, 33.41], [-5.07, 3.05, 33.38], [-4.25, 0.75, 32.21], [-5.88, 5.36, 32.21], [-5.07, 3.06, 30.74], [-3.43, 5.36, 30.8], [-5.88, 5.37, 29.41], [-4.25, 0.74, 29.41], [-3.43, 5.36, 28.02], [-5.07, 3.06, 28.02], [-4.25, 0.75, 26.64], [-5.88, 5.36, 26.64], [-5.06, 3.05, 25.3], [-3.43, 5.37, 25.25], [-5.87, 5.37, 23.9], [-4.24, 0.74, 23.88], [-3.44, 5.35, 22.48], [-5.04, 3.04, 22.49], [-4.3, 0.77, 21.0], [-5.93, 5.3, 21.16], [-6.7, 0.75, 33.41], [-8.33, 5.36, 33.38], [-7.51, 3.06, 32.21], [-9.15, 0.74, 32.21], [-8.33, 5.37, 30.74], [-6.7, 0.75, 30.8], [-9.15, 0.75, 29.41], [-7.52, 3.05, 29.41], [-6.7, 0.75, 28.02], [-8.33, 5.36, 28.02], [-7.52, 3.06, 26.64], [-9.15, 0.75, 26.64], [-8.34, 5.37, 25.27], [-6.71, 0.75, 25.27], [-9.16, 0.74, 23.87], [-7.51, 3.07, 23.86], [-6.69, 0.75, 22.65], [-8.32, 5.35, 22.4], [-7.51, 3.12, 20.98], [-9.22, 0.68, 21.04], [-0.17, 3.05, 33.41], [-1.8, 0.74, 33.38], [-0.98, 5.36, 32.21], [-2.62, 3.05, 32.21], [-1.8, 0.75, 30.74], [-0.17, 3.05, 30.8], [-2.61, 3.06, 29.41], [-0.99, 5.36, 29.41], [-0.17, 3.06, 28.02], [-1.8, 0.75, 28.02], [-0.99, 5.37, 26.64], [-2.62, 3.06, 26.64], [-1.8, 0.75, 25.29], [-0.16, 3.05, 25.28], [-2.64, 3.06, 23.88], [-1.01, 5.36, 23.91], [-0.19, 3.07, 22.66], [-1.85, 0.77, 22.48], [-0.89, 5.44, 21.19], [-2.6, 2.99, 20.92]], "largest_force_eV_per_A": 0.058}, "run_times": ["structure search with the learned potential PET-MAD and D3 (124 atoms): 245 s on 16 vCPUs (AMD EPYC).", "r²SCAN+rVV10 relaxation of a slab in our DFT code, 5 runs (60 to 124 atoms): 84 to 394 s each on 16 vCPUs (AMD EPYC, Intel Xeon).", "r²SCAN+rVV10 single point of a slab in our DFT code, 2 runs (124 atoms): 276 to 278 s each on 60 vCPUs (AMD EPYC, Intel Xeon).", "r²SCAN+rVV10 single point of a slab in our DFT code, 3 runs (60 to 64 atoms): 94 to 211 s each on 16 vCPUs (AMD EPYC, Intel Xeon)."]}